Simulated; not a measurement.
{"formula": "AgAlTe2", "space_group": "I-42d", "property": "the gap in a hybrid whose exact exchange follows the crystal's screening at every distance", "method": {"name": "a range-separated dielectric-dependent hybrid, starting from the crystal as relaxed in r²SCAN+rVV10", "program": "dft", "run_in": "DD-RSH-CAM with spin–orbit coupling", "in_general": "DD-RSH-CAM (Chen et al., 2018, Phys. Rev. Materials 2, 073803) has full exact exchange at short range, and at long range a share 1/ε∞, by r²SCAN. Elements beyond Ni bring spin–orbit coupling, except beside some lanthanides. Zero-point motion is omitted. On 37 semiconductors without O or Cu, at measured cells, its mean error was 0.16 eV, and plain HSE06's 0.22. Many oxides' gaps are 0.5 to 1 eV too wide. The DFT code gives the permittivity, the screening and the levels. Our own scripts fit the range, and find the band edges, taking levels between the k-mesh's points from a like hybrid of shorter range."}, "values": {"band_gap_by_DD-RSH-CAM_in_eV": 2.28, "excess_of_the_least_direct_gap_over_the_band_gap_by_DD-RSH-CAM_in_eV": 0, "electronic_permittivity_by_r²SCAN": 7.61, "inverse_range_of_the_screening_in_Å⁻¹": 1.16}, "structure": {"cell": {"a": 6.344, "c": 12.019}, "sites": [["Ag", "4a", 0, 0, 0], ["Al", "4b", 0, 0, 0.5], ["Te", "8d", 0.2706, 0.25, 0.125]], "relaxed_in": "r²SCAN+rVV10", "starting_structure": "a measured one from the Crystallography Open Database"}, "notes_on_the_results": {"notes": ["The DFT code calculated the crystal as relaxed in r²SCAN+rVV10, with no atom moved, and made its orbitals self-consistent in the dielectric-dependent hybrid DD-RSH-CAM. Here its share of exact exchange falls from 100% at short range to 13.1% at long range, and the rest is PBE's. The share is half way down when two electrons are 0.41 Å apart.", "The share at long range is the inverse of the electronic permittivity, which by perturbation theory in r²SCAN is 7.61, the mean of the principal values 7.48, 7.67 and 7.67.", "The inverse range, μ = 1.16 Å⁻¹, is fitted to the screening, as calculated at 1032 wavevectors in the random-phase approximation on r²SCAN's bands.", "Band gap in DD-RSH-CAM, with spin–orbit coupling: 2.28 eV, direct, at Γ. Without the coupling the band gap is 2.49 eV."]}, "run_times": {"this_calculation": ["r²SCAN DFPT permittivity and Born charges with their ground state (8 atoms, 75 k-points, 6×6×6 k-mesh for the density and further k-points of its own for the field's response): 1.7 min on 16 vCPUs (Intel Xeon).", "RPA@r²SCAN dielectric matrix at one q-point with its ground state (8 atoms, 4 k-points, 1,009 empty bands, 150 eV screening cutoff): 32 s on 16 vCPUs (Intel Xeon).", "DD-RSH-CAM single point (8 atoms, 75 k-points): 45 s on 16 vCPUs (AMD EPYC).", "DD-RSH-CAM's screened stand-in single point with band energies (8 atoms, 75 k-points, bands at 5 k-points): 60 s on 16 vCPUs (AMD EPYC).", "r²SCAN+SOC single point with band energies (8 atoms, 3×3×3 k-mesh, with a search for the band edges over many further k-points): 23 s on 16 vCPUs (Intel Xeon).", "DD-RSH-CAM+SOC single point (8 atoms, 75 k-points): 3.4 min on 16 vCPUs (AMD EPYC).", "DD-RSH-CAM's screened stand-in+SOC single point with band energies (8 atoms, 75 k-points, bands at 1 k-point): 4.2 min on 32 vCPUs (AMD EPYC).", "Together these used 4.3 vCPU-hours."]}}